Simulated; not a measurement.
{"what": "Modifying a surface, as before an etch: added Cl, on bare Ir(100)", "coverage": "24 Cl atoms in the cell, which is 20.4 per nm², or 3/2 for each (1×1) cell of the unreconstructed face", "series": "The coverage changes, through 1, 4, 8, 12, 16 and 24 in the cell.", "method": "Plane-wave PAW DFT in our DFT code, with a smooth cutoff centred on 570 eV, a Γ-centred 3×3 mesh, a dipole correction, and Gaussian smearing of 0.2 eV, extrapolated to zero. Slabs and gases were relaxed in r²SCAN+rVV10. RPBE and rev-vdW-DF2 are single points on the r²SCAN+rVV10 structures and lattice, and of those only rev-vdW-DF2 has dispersion. The cell keeps the untreated lattice, so a modified layer can be strained. Energies have no zero-point, thermal or spin–orbit terms, and none is a barrier. Each slab's energy had a search for lower electronic states, spin-polarised ones included. Each gas is the lowest of a few shapes, in each functional's own lowest spin, which needn't be the measured ground state.", "starting_surface": "Ir₈₀, over 117.6 Å². The slab was cut from the bulk crystal, with 5 atomic layers. The lowest 2 are held at the bulk's places. It lacks any reconstruction that needs a larger cell or another number of atoms, which the real clean face can have.", "search": "Basin hopping with short anneals, on the learned potentials PET-MAD-XS and PET-MAD-S (1.6), which have no spin, tried 24,311 structures, with the added atoms on the surface, in its bonds and beneath it. From the lowest, 200 more were tried on another learned potential. In at least one round the lowest there didn't count, as part of its layer had come off or stood too high. The lowest structures on like materials, at a neighbouring coverage (after a further search) and with other added elements were also tried here, first on a learned potential. The surface's own atoms could move, but none was added or lost. A structure didn't count if a molecule had come off, if two like added atoms had bonded, if one lay among the held atoms, or if it stood over 6 Å above the starting top. DFT calculated 20 of them and relaxed 3, with PET-MAD-S choosing the optimiser's steps. DFT ranked them without spin, apart from the few that had a search for lower states, and then tried 18 of the others again with spin. The lowest in this cell needn't be the real surface's form, nor one that it can reach.", "known_errors": "This kind's check against measurements passed for structures, and missed for energies and levels. In r²SCAN+rVV10, 25 bond lengths of adatoms on metals, Si and Ge were off by a mean 1.3% (0.03 Å), and the commonest site was right in all 30 layers, though for I on Ni(100) the lowest structure was a rebuilt one, and not the measured overlayer. It overbound H, O, Cl and I on metals by a mean 12% of the bond to the free atom (0.41 eV in 14 cases, against a mark of 8%), and by 28% in the four with a halogen. On those 14, rev-vdW-DF2 erred by 12% and RPBE by 5%. They take the lowest calculated coverage, which can be below the measured one. In r²SCAN+rVV10, eight changes of a work function, ionisation energy or electron affinity were off by a mean 38% (0.51 eV, against a mark of 25%), and 11 of 12 measured signs were right. The largest error was 87% (2.6 eV), for O on diamond, where the search found a rebuilt layer that the real surface needn't have. Against nine measured enthalpies of reactions among main-group gases, the bare electronic energies were off by a mean 2% (0.16 eV) in r²SCAN+rVV10, 8% in RPBE, 5% in rev-vdW-DF2 and 2% in HSE06. Against four of tungsten's fluorides, which also lack spin–orbit coupling, r²SCAN+rVV10 overbound by a mean 7% (0.9 eV). Removal energies haven't been checked against measurements, and aren't etch rates. They can jump by several eV between coverages, with how well the hole heals. Of about 1,600 whose remaining atoms another calculation also reached, a fifth were over 10% lower with the rest in its lowest known form. RPBE's removal energies can be far below the others'. In one test each on Si, TiN and HfO₂, relaxing the slabs in RPBE at its own volume raised them by 1, 5 and 19% (up to 0.65 eV), which closed under a fifth of that difference. A second search, twice as hard and from another seed, ended over 0.05 eV a cell above or below the first in 3 of 78 plain overlayers, and in 33 of 76 rebuilt layers. Those 33 differed by a median 3% of the mean reaction energy (0.04 eV), and four by over 10%. On the same structures and one k-point, VASP differed from our DFT code by a mean 0.7% in both 173 reaction energies (0.01 eV) and 100 removal energies (0.03 eV). Lower structures can still have been missed. A rebuilt layer's shift of levels depends on the structure that its search ended in, which all the methods share. In 76 such layers a second search moved it by a mean 22% (0.24 eV) in r²SCAN+rVV10, and by up to 2 eV, with a change of sign. It moved 78 plain overlayers' shifts by a mean 4%, and seven of those by 0.05 to 0.5 eV.", "doubts": ["Some of these results are doubtful; see the notes after them."], "lowest_structure_in_r²SCAN+rVV10": "Back bonds broken in the cell: 32. Added atoms that lie beneath a neighbour: 12. Atoms other than H, N, O, S and halogens that lie over 1.2 Å from the starting places that they best match: 4 Ir (up to 4.2 Å; 4 lifted by over 1.5 Å, and at most 3.5).", "reaction_energies_eV (negative is downhill)": [{"reaction": "1/2 Cl₂(g) → Cl(surface)", "mean_from_the_starting_surface": {"r²SCAN+rVV10": -1.22, "RPBE": -0.63, "rev-vdW-DF2": -1.06}, "methods_on_its_sign": "they agree", "mean_from_16_to_24_in_the_cell": {"r²SCAN+rVV10": -0.49, "RPBE": -0.06, "rev-vdW-DF2": -0.43}}, {"reaction": "Cl(g) → Cl(surface)", "mean_from_the_starting_surface": {"r²SCAN+rVV10": -2.53, "RPBE": -1.93, "rev-vdW-DF2": -2.48}, "methods_on_its_sign": "they agree"}, {"reaction": "HCl(g) → Cl(surface) + 1/2 H₂(g)", "mean_from_the_starting_surface": {"r²SCAN+rVV10": -0.26, "RPBE": 0.27, "rev-vdW-DF2": -0.2}, "methods_on_its_sign": "they disagree, though the two with dispersion agree"}], "taking_off_an_atom": {"about": "The energy to take one atom of the surface into the gas, alone or with ligands from within 5 Å. PET-MAD-S ranked up to 12 unlike atoms that have enough within that reach, mostly with only their own and the nearest others, and DFT relaxed what the easiest of those left behind. That had no further search, so each value is an upper bound on its reaction's energy in this cell. A lone atom was taken from a modified site. Bonds and moves are net changes, since a like atom can drop into the hole. Only these products were tried.", "from_this_surface": [{"leaves_as": "IrCl₃(g)", "its_unpaired_electrons_in_r²SCAN+rVV10": 2, "energy_eV": {"r²SCAN+rVV10": 2.52, "RPBE": 0.15, "rev-vdW-DF2": 2.43}, "methods_on_the_sign": "they agree", "bonds_cut": {"Ir–Cl": 3}, "its_ligands": "It had 3 of its 3 ligands already.", "atoms_tried": 2, "largest_move_of_the_rest_Å": 0.21, "doubts": ["Some of these results are doubtful; see the notes after them."], "notes_on_the_results": {"doubts": ["It's magnetic in r²SCAN+rVV10 (2.6 μB over all atoms) but hardly or not at all in RPBE, so that may be r²SCAN's known excess of magnetism."]}}], "from_the_starting_surface": [{"leaves_as": "Ir(g)", "its_unpaired_electrons_in_r²SCAN+rVV10": 3, "energy_eV": {"r²SCAN+rVV10": 8.32, "RPBE": 7.08, "rev-vdW-DF2": 8.44}, "methods_on_the_sign": "they agree", "bonds_cut": {"Ir–Ir": 8}, "atoms_tried": 1, "largest_move_of_the_rest_Å": 0.06}]}, "the_modified_layer": {"about": "All in r²SCAN+rVV10, as means over each group. For the surface's own atoms, two numbers are the values before and after the modification. Bonds are judged by distance. A back bond joins two of the starting surface's atoms, other than H and terminal groups, and counts as broken once it's 25% longer or another atom has gone into it. ICOHP (more negative for a stronger covalent bond, and not a bond energy) and the bond order ICOBI come from our DFT code's own, still provisional projection, and compare only between bonds of the same elements. Bader's charges are left out where their basins are in doubt. Löwdin's depend on the projection, and show only trends.", "added_atoms": [{"atoms": "12 Cl, bonded to 1 Ir", "height_over_those_Å": 1.29, "Bader_charge_e": -0.28, "Löwdin_charge_e": -0.19, "Cl–Ir": {"length_Å": 2.261, "ICOHP_eV": -3.81, "ICOBI": 0.65}}, {"atoms": "12 Cl, bonded to 2 Ir, with at least one of those over 0.6 Å above it", "height_over_those_Å": 0.39, "Bader_charge_e": -0.34, "Löwdin_charge_e": -0.16, "Cl–Ir": {"length_Å": 2.342, "range_Å": [2.28, 2.4], "ICOHP_eV": -2.87, "ICOBI": 0.39}}], "lowest_and_highest_added_atom_over_the_starting_top_Å": [1.97, 4.97], "mean_distance_to_the_nearest_like_added_atom_Å": {"Cl": 3.18}, "the_surface's_atoms": [{"atoms": "12 Ir, bonded to 1 Cl of the added atoms", "rise_Å": -0.04, "Bader_charge_e": [-0.06, 0.18], "change_of_Löwdin_charge_e": 0.15, "back_bonds_an_atom": {"before": 8.0, "kept": 6.7, "broken": 1.3}, "kept_back_bonds": {"to": "Ir", "length_Å": [2.665, 2.649], "ICOHP_eV": [-1.6, -1.72], "ICOBI": [0.293, 0.319]}}, {"atoms": "4 lifted Ir, bonded to 6 Cl of the added atoms", "rise_Å": 3.52, "Bader_charge_e": [-0.06, 1.17], "change_of_Löwdin_charge_e": 0.78, "size_of_the_Hirshfeld_moment_μB": [0, 0.37], "back_bonds_an_atom": {"before": 8.0, "kept": 0.0, "broken": 8.0}}], "broken_back_bonds_in_the_cell": 32, "the_cell's_net_and_summed_absolute_moments_μB": {"after": [3.3, 3.5]}}, "levels_eV": {"work_function_before_and_after": {"r²SCAN+rVV10": [5.73, 7.36], "RPBE": [5.4, 7.0], "rev-vdW-DF2": [5.8, 7.24]}, "its_change": {"r²SCAN+rVV10": 1.63, "RPBE": 1.6, "rev-vdW-DF2": 1.44}}, "other_structures": {"others_that_r²SCAN+rVV10_relaxed_to_within_0.01_to_0.2_eV_a_cell": 0, "some_with_other_sites_or_bonds (which needn't be the next lowest)": [{"r²SCAN+rVV10_energy_above_this_one_eV_a_cell": 1.43, "added_atoms": "9 Cl bonded to 2 Ir; 5 Cl bonded to 3 Ir, with at least one of those over 0.6 Å above it; 4 Cl bonded to 2 Ir, with at least one of those over 0.6 Å above it; 3 Cl bonded to 1 Ir; 2 Cl bonded to 3 Ir; 1 Cl bonded to 1 Ir, with at least one of those over 0.6 Å above it. Broken bonds of the surface's own: 37. New ones: 1."}]}, "structure": {"about": "Relaxed in r²SCAN+rVV10, in Cartesian Å, and without its 32 deepest atoms.", "cell": [[10.844, 0.0, 0.0], [0.0, 10.844, 0.0], [0.0, 0.0, 27.0]], "added": ["Cl 2.98 3.39 14.56", "Cl 8.40 6.10 14.56", "Cl 2.98 8.81 14.56", "Cl 8.40 0.68 14.56", "Cl 1.38 6.12 14.31", "Cl 6.80 8.83 14.31", "Cl 1.38 0.70 14.31", "Cl 6.80 3.41 14.31", "Cl 10.07 3.39 14.30", "Cl 4.64 6.10 14.30", "Cl 4.64 0.68 14.30", "Cl 10.07 8.81 14.30", "Cl 6.66 6.84 11.81", "Cl 1.23 9.55 11.81", "Cl 1.23 4.13 11.81", "Cl 6.66 1.42 11.81", "Cl 4.72 4.10 11.76", "Cl 10.14 1.39 11.76", "Cl 4.72 9.52 11.76", "Cl 10.14 6.81 11.76", "Cl 8.35 4.16 11.55", "Cl 2.93 6.87 11.55", "Cl 2.93 1.45 11.55", "Cl 8.35 9.58 11.55"], "others": ["Ir 8.43 2.39 13.10", "Ir 3.01 5.10 13.10", "Ir 8.43 7.81 13.10", "Ir 3.01 10.52 13.10", "Ir 4.02 9.49 9.56", "Ir 9.44 1.36 9.56", "Ir 4.02 4.07 9.56", "Ir 9.44 6.78 9.56", "Ir 9.52 9.48 9.55", "Ir 4.10 6.77 9.55", "Ir 9.52 4.06 9.55", "Ir 4.10 1.35 9.55", "Ir 6.77 6.78 9.53", "Ir 1.35 9.49 9.53", "Ir 6.77 1.36 9.53", "Ir 1.35 4.07 9.53", "Ir 5.43 8.14 7.77", "Ir 0.01 5.43 7.77", "Ir 5.43 2.72 7.77", "Ir 0.01 0.01 7.77", "Ir 8.12 5.42 7.77", "Ir 2.70 8.13 7.77", "Ir 8.12 10.84 7.77", "Ir 2.70 2.71 7.77", "Ir 5.43 5.40 7.76", "Ir 0.01 8.11 7.76", "Ir 5.43 10.82 7.76", "Ir 0.01 2.69 7.76", "Ir 8.12 8.15 7.76", "Ir 2.70 5.44 7.76", "Ir 8.12 2.73 7.76", "Ir 2.70 0.02 7.76", "Ir 6.77 6.78 5.85", "Ir 1.35 4.07 5.85", "Ir 6.77 1.36 5.85", "Ir 1.35 9.49 5.85", "Ir 4.06 6.78 5.82", "Ir 9.48 4.07 5.82", "Ir 4.06 1.36 5.82", "Ir 9.48 9.49 5.82", "Ir 4.08 4.07 5.82", "Ir 9.50 6.78 5.82", "Ir 4.08 9.49 5.82", "Ir 9.50 1.35 5.82", "Ir 6.78 4.07 5.81", "Ir 1.36 6.78 5.81", "Ir 6.78 9.49 5.81", "Ir 1.36 1.36 5.81"]}, "notes_on_the_results": {"doubts": ["It's magnetic in r²SCAN+rVV10 (3.5 μB over all atoms) but hardly or not at all in RPBE, so that may be r²SCAN's known excess of magnetism."]}, "run_times": ["r²SCAN+rVV10 relaxation of the starting surface in our DFT code, with other functionals' single points (80 atoms): 6,289 s on 16 vCPUs (Intel Xeon).", "r²SCAN+rVV10 relaxations of a gas in our DFT code, with other functionals' single points, 6 runs (1 to 4 atoms): 29 to 1,670 s each on 8 vCPUs (AMD EPYC).", "relaxations with the treatment undone, on the learned potential PET-MAD-S (1.6): 24 s on 32 vCPUs (AMD EPYC).", "r²SCAN+rVV10 relaxations of the surfaces that products leave behind, in our DFT code, with other functionals' single points, 2 runs (79 to 100 atoms): 1,375 to 2,705 s each on 32 vCPUs (AMD EPYC, Intel Xeon).", "basin hopping on the learned potentials PET-MAD-XS and PET-MAD-S (1.6), 3 runs (104 atoms): 1,848 to 3,817 s each on 16 vCPUs (AMD EPYC, Intel Xeon).", "random changes to structures, with no calculation: 9 s on 4 vCPUs (AMD EPYC).", "relaxations with a learned potential, and not DFT, 3 runs (104 atoms): 1 to 21 s each on one shared H100.", "r²SCAN+rVV10 relaxations of a coverage's candidates in our DFT code, with other functionals' single points, 3 runs (104 atoms): 4,053 to 12,745 s each on 32 vCPUs (Intel Xeon, Intel Xeon 6975P-C)."]}